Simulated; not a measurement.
{"formula": "BaAgIrF6", "space_group": "P312", "property": "refractive index and optical absorption", "method": {"name": "r²SCAN with spin–orbit coupling, by independent particles, with the shift that would give HSE06's gap without the coupling, and without excitons, local fields or phonons", "program": "dft", "known_error": "In our tests it missed 15 measured gaps of compounds of Tl, Pb or Bi by 0.4 eV on average, mostly too low, and eight refractive indices were 4% too high."}, "notes": ["Each transition is smeared by 0.1 eV, which limits how well an onset is placed.", "If this gap lies between the filled and the empty d levels of Ir, excitations within that shell can absorb light far below it.", "The onsets share the error of HSE06's gap. We have no test on such crystals, and in our tests on nine compounds of Pd, Pt or Ir without moments, none an oxide, fluoride or chloride, HSE06 missed the measured gap by 0.3 eV on average, either way.", "The remaining notes are on the crystal's structure and ground state.", "r²SCAN puts Cu's and Ag's filled d levels too high, so such a compound's gap is typically 1 to 2 eV too narrow, and can close.", "With spin–orbit coupling a gap in r²SCAN is usually too narrow, so it needn't be nearer the real one than the gap without."], "values": {"refractive_index_at_long_wavelengths": 1.58, "electronic_permittivity": 2.49, "refractive_index_at_589_nm": 1.6, "refractive_index_at_589_nm_by_polarisation": {"across c": 1.6, "along c": 1.58}, "birefringence_at_long_wavelengths": 0.021, "birefringence_at_589_nm": 0.024, "abbe_number": 52, "onset_of_direct_absorption_at_1_per_μm_eV": 4.02, "onset_above_band_gap_eV": 0.63, "onset_of_direct_absorption_at_10_per_μm_eV": 8.33, "direct_absorption_at_589_nm_per_μm": 0, "efficiency_of_an_ideal_solar_cell_0.5_μm_thick_by_direct_absorption_percent": 0.2}, "structure": {"cell": {"a": 5.931, "c": 5.243}, "sites": [["Ag", "1a", 0, 0, 0], ["Ba", "1d", "1/3", "2/3", 0.5], ["Ir", "1e", "2/3", "1/3", 0], ["F", "6l", 0.3855, 0.0511, 0.785]], "relaxed_in": "r²SCAN", "starting_structure": "a calculated one from the Alexandria database"}, "ground_state": {"method": "r²SCAN", "program": "dft", "energy_above_hull_meV_per_atom": 99, "magnetic_order": "none"}, "notes_on_the_results": {"notes": ["Every transition is moved up by 1.45 eV, which without the coupling would make the least direct gap 3.87 eV, as in HSE06. The coupling narrows r²SCAN's least direct gap by 0.42 eV, to 2.00 eV, which the shift makes 3.45 eV. It narrows r²SCAN's band gap by 0.40 eV, and the same change turns the 3.79 eV in HSE06 into 3.39 eV.", "Direct absorption that is under 1 per μm, but can still matter in a thick piece, begins at the least direct gap of 3.45 eV.", "Some polarisation reaches 1 per μm at 3.98 eV, and at 4.84 eV all of them do, a spread of 0.86 eV. By axis, it is first reached at 3.98 eV across c and 4.84 eV along c. In between, the strongest absorption falls back to 1.1 per μm, at 4.53 eV.", "Up to 10 eV, the mean ε₂, smoothed by 0.1 eV, has peaks of 0.32 at 5.8 eV and 3.9 at 9.3 eV.", "Without the coupling, by the same functional and shift, absorption would reach 1 per μm at 4.29 eV, which is 0.50 eV above its band gap of 3.79 eV; the spread between polarisations would be 0.21 eV; the index at 589 nm would be 1.60; the Abbe number would be 52.2; a film's efficiency would be 0.0%."]}, "run_times": {"this_property": ["r²SCAN single point (9 atoms, 80 k-points): 7 s on 4 vCPUs (AMD EPYC).", "HSE06 single point with band energies (9 atoms, 80 k-points, bands at 4 k-points): 28 s on 16 vCPUs (AMD EPYC).", "r²SCAN+SOC single point with band energies (9 atoms, 80 k-points, with a search for the band edges over many further k-points): 10 s on 16 vCPUs (AMD EPYC).", "r²SCAN+SOC single point with independent-particle optics (9 atoms, 150 k-points, 9,600-point k-mesh for the optics, 174 bands): 10 min on 16 vCPUs (AMD EPYC).", "r²SCAN single point with independent-particle optics (9 atoms, 150 k-points, 9,600-point k-mesh for the optics, 87 bands): 96 s on 16 vCPUs (AMD EPYC).", "r²SCAN single point with independent-particle optics (9 atoms, 150 k-points, 87 bands, k·p interpolation between the k-points): 42 s on 4 vCPUs (AMD EPYC).", "Together these used 3.4 vCPU-hours."]}}